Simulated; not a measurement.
{"formula": "MgB2", "space_group": "P6/mmm", "property": "a first look at the phonon spectrum and its stability", "method": {"name": "harmonic phonons in a learned potential, starting from the crystal as relaxed in r²SCAN", "program": "the learned potential PET-OMAD", "settings": {"potential": "PET-OMAD"}, "run_in": "PET-OMAD", "by_quantity": ["standard entropy: PET-OMAD, harmonic, on a structure that the potential relaxed and DFT didn't, at 298 K", "heat capacity: PET-OMAD, harmonic, at constant volume, on a structure that the potential relaxed and DFT didn't, at 298 K", "highest phonon at Γ without LO–TO splitting: PET-OMAD, harmonic, on a structure that the potential relaxed and DFT didn't"], "in_general": "The potential, and not DFT, relaxes the crystal. Force constants come from moving each atom in a supercell. A potential has no electric fields or spins, so the LO–TO splitting is missing. In PET-MAD, 14 of 217 non-magnetic crystals known at room temperature have imaginary modes, and nine in ten of the stable ones' entropies lie within 8% of measured ones (CRC Handbook; Robie and Hemingway, 1995). The potential gives the forces, and no DFT is run. Our own scripts relax the crystal, and find the force constants and frequencies at the calculated wavevectors. phonopy interpolates, and the scripts sum over its modes."}, "notes": ["Dispersion: every mode's frequency in cm⁻¹ along three lines from Γ, in the reciprocal axes of the conventional cell, up to the wave that doubles the primitive cell. A point with * is interpolated."], "structure": {"cell": {"a": 3.068, "c": 3.514}, "sites": [["Mg", "1a", 0, 0, 0], ["B", "2d", "1/3", "2/3", 0.5]], "relaxed_in": "r²SCAN", "starting_structure": "a measured one from the Crystallography Open Database"}, "values": {"has_no_imaginary_phonon_by_a_learned_potential": true, "lowest_optical_phonon_at_Γ_(negative_if_imaginary)_by_a_learned_potential_in_cm⁻¹": 327, "highest_phonon_at_Γ_without_the_LO_shift_by_a_learned_potential_in_cm⁻¹": 741, "lowest_phonon_among_the_waves_that_double_the_cell_(negative_if_imaginary)_by_a_learned_potential_in_cm⁻¹": 222, "most_imaginary_phonon_(negative_or_0_if_there_is_none)_by_a_learned_potential_in_cm⁻¹": 0, "top_of_the_phonon_spectrum_by_a_learned_potential_in_cm⁻¹": 850, "mean_phonon_frequency_by_a_learned_potential_in_cm⁻¹": 494, "ratio_of_the_lowest_phonon_gap's_upper_edge_to_its_lower_(1_if_there_is_no_gap)_by_a_learned_potential": 1, "zero-point_energy_by_a_learned_potential_in_meV_per_atom": 91.8, "vibrational_entropy_at_298_K_by_a_learned_potential_in_J/(K·mol_of_atoms)": 11.5, "harmonic_heat_capacity_at_298_K_by_a_learned_potential_in_J/(K·mol_of_atoms)": 15.9}, "notes_on_the_results": {"notes": ["Harmonic phonons in the learned potential PET-OMAD, which learned PBEsol, from moving each atom in a supercell at least 12 Å across. The potential itself relaxed the crystal, to 9.48 Å³ per atom, and every value here is for that structure, which DFT didn't relax.", "Stability: no mode is imaginary at the wavevectors that were calculated, and the interpolation finds none between them, though it can miss a weak instability to a uniform strain.", "At Γ the optical modes are at 327 (×2), 407, 728 and 741 (×2) cm⁻¹. The whole spectrum's top is 850 cm⁻¹.", "On the zone's boundary, where a wave doubles the cell, the lowest mode at each point is 222 cm⁻¹ at A, 247 cm⁻¹ at M and 259 cm⁻¹ at L. The softest has 100% of its kinetic energy on Mg, and moves the atoms mostly perpendicular to c. Mg moves furthest.", "The spectrum has no gap wider than 6 cm⁻¹.", "The mean frequency is 494 cm⁻¹. By element it is 276 for Mg and 602 for B. At 298 K the root-mean-square displacement along one axis, averaged over all directions, is 0.072 Å for Mg and 0.064 Å for B.", "The zero-point energy is 91.8 meV per atom, and the vibrational free energy, with it, is 79 meV per atom at 298 K, 21 at 600 K and −109 at 1000 K. At 298 K the entropy is 11.5 and the heat capacity at constant volume 15.9 J/(K·mol of atoms), which is 64% of 3R. These leave out anharmonicity, thermal expansion and any part of the electrons or spins.", "Along (ζ, 0, 0), ζ = 0: 0 (×3), 327 (×2), 407, 728, 741 (×2); ζ = 1/8*: 78, 120, 180, 347, 379, 401, 720, 751, 776; ζ = 1/4: 163, 196, 272, 390, 391, 515, 685, 767, 827; ζ = 3/8*: 235, 238, 312, 404, 427, 616, 649, 773, 824; ζ = 1/2: 247, 265, 324, 440, 441, 558, 746, 768, 772.", "Along (ζ, ζ, 0), ζ = 0: as above; ζ = 1/6*: 188, 218, 285, 389, 445, 531, 667, 775, 831; ζ = 1/4: 258, 262, 308, 418, 559, 576, 642, 782, 799; ζ = 1/3*: 273, 292 (×2), 487 (×2), 641, 714 (×2), 779; ζ = 1/2: 247, 265, 324, 440, 441, 558, 746, 768, 772.", "Along (0, 0, ζ), ζ = 0: as above; ζ = 1/8*: 59 (×2), 129, 320 (×2), 417, 722, 737 (×2); ζ = 1/4: 117 (×2), 233, 299 (×2), 433, 705, 727 (×2); ζ = 3/8*: 172 (×2), 266 (×2), 307, 434, 687, 715 (×2); ζ = 1/2: 222 (×2), 223 (×2), 339, 426, 680, 710 (×2)."]}, "run_times": {"this_calculation": ["The learned potential PET-OMAD, relaxation, and finite-displacement phonons in a supercell (192 atoms, 18 displacements): 20 s on 4 vCPUs (AMD EPYC).", "phonopy, phonon spectrum and thermal properties from given force constants (3 atoms): 2 s on 4 vCPUs (Intel Xeon).", "phonopy, phonon dispersion from given force constants (3 atoms): 2 s on 4 vCPUs (Intel Xeon).", "Together these used 96 vCPU-seconds."]}}